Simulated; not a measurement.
{"formula": "TiNbTe4", "space_group": "P2/m", "property": "optical response and colour of a metal", "method": {"name": "r²SCAN+rVV10", "program": "dft", "known_error": "In our tests on 21 metals, its reflectance near 633 nm missed the measured one by 4 percentage points in the median, but by 19 to 28 in copper, TiN and AuAl₂, and in an earlier test by 38 in VN."}, "notes": ["The spectrum is that of independent particles, without local fields or spin–orbit coupling. The free electrons' damping isn't calculated, but taken as 0.1 eV. The transitions between bands are smeared by 0.1 eV, and their lifetimes, which would smooth peaks and dips, are left out.", "A reflectance is a flat surface's at normal incidence, and the colour is that of its mirror reflection in daylight. They and ε are means over polarisations. The film is free-standing and has that mean ε, and the sunlight is AM1.5G. The sphere is far smaller than the wavelength, and a value for a range is a mean over photon energy. The dip is the lowest clear local minimum from 390 to 750 nm, and its place is only rough.", "Local fields would change ε most for light polarised perpendicular to its layers.", "The lowest plasmon is taken as the first energy at which ε₁ rises through zero with an ε₂ under 2, or under 5 if that zero is sharp. The strongest peak of energy loss can lie far higher. Over 8 eV ε₁ often grazes zero, so the plasmon can be many eV wide, and another zero could have counted. Its energy hasn't been tested against measurement."], "structure": {"cell": {"a": 6.474, "b": 3.734, "c": 6.759, "beta": 89.93}, "sites": [["Ti", "1a", 0, 0, 0], ["Nb", "1e", 0.5, 0.5, 0], ["Te", "2m", 0.3297, 0, 0.7376], ["Te", "2n", 0.1627, 0.5, 0.2579]], "relaxed_in": "r²SCAN+rVV10", "starting_structure": "a calculated one from the Alexandria database"}, "values": {"unscreened_plasma_energy_of_free_electrons_eV": 3.31, "least_unscreened_plasma_energy_over_polarisations_eV": 1.72, "polarisation_of_plasmon_and_onset": "in the direction in which the crystal conducts best", "lowest_plasmon_eV": 17.95, "interband_onset_eV": null, "reflectance_percent": {"450 nm": 35, "550 nm": 35, "633 nm": 35, "650 nm": 37}, "permittivity_at_633_nm": {"ε1": 4.1, "ε2": 6.9}, "dip_in_reflectance": {"wavelength_nm": 600, "reflectance_percent": 32}, "interband_ε2": {"0.5 eV": 33, "0.75 eV": 22, "1 eV": 18, "1.25 eV": 14, "1.5 eV": 12, "2 eV": 6.7, "3 eV": 9.0, "5 eV": 7.5}, "colour_CIELAB": {"L*": 65, "a*": -2, "b*": -1, "C*": 2}, "sunlight_absorbed_by_an_opaque_piece_percent": 56, "daylight_through_a_10_nm_film_percent": 46, "width_of_hyperbolic_range_eV": 0.0, "absorption_of_a_small_sphere_in_water_um2_per_um3": {"400 to 700 nm": 15, "700 to 1350 nm": 7.1}, "mean_interband_ε2_from_800_to_2500_nm": 18}, "ground_state": {"method": "r²SCAN+rVV10", "program": "dft", "energy_above_hull_meV_per_atom": 26, "magnetic_order": "none"}, "notes_on_the_results": {"notes": ["The free electrons' plasma energy is 3.31 eV (4.1 along a, 3.6 along b and 1.7 along c). The plasmon is given for light polarised in the direction in which the crystal conducts best. That polarisation's ε₁ first rises through zero at 1.93 eV, but with an ε₂ of 6.9 that is too damped to count as a plasmon. The lowest zero that is sharp, or has little loss, is the plasmon at 17.95 eV.", "Up to 8 eV, the mean ε₂ of the transitions between bands has a local peak of 13 at 3.4 eV. For light polarised in the direction in which the crystal conducts best, the ε₂ of the transitions between bands is already over 1 at 0.3 eV, the lowest energy that is looked at, so no onset is given. A clear window, in which it stays under 1 just above the plasmon, is looked for only where the plasmon lies under 5 eV.", "At 633 nm, depending on the polarisation, the reflectance runs from 34 to 36%, a contrast of 2 points.", "Between 0.5 and 5 eV, a small sphere of it in water absorbs with its most prominent peak at 1.89 eV, where its cross-section for each volume is 17 μm² per μm³ and ε is −0.85 + 7.2i for the polarisation that absorbs most. By 5 eV that cross-section has risen further, to 66. The sphere's plasmon needs ε₁ near −3.5 and a small ε₂.", "From 5.02 eV to 6.69 eV, ε₁ is negative for one polarisation and positive for another, and that is the widest of several such stretches. But to count as hyperbolic it has to be larger in size than ε₂ in both, and no such range is 0.05 eV wide. Within that stretch it comes nearest at 5.90 eV, where ε is −1.1 + 5.4i nearly perpendicular to the bc plane and 1.6 + 7.7i at 3° from c."]}, "run_times": {"this_property": ["r²SCAN+rVV10 single point with independent-particle optics (6 atoms, 360 k-points, 180-point k-mesh for the optics, 102 bands, k·p interpolation between the k-points): 66 s on 4 vCPUs (AMD EPYC)."]}}